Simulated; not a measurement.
{"formula": "Ni2TiO4", "space_group": "Fd-3m", "property": "relaxed structure and formation energy", "method": {"name": "r²SCAN+U (U = 2.4 eV on Ni and 1.4 eV on Ti)", "program": "dft", "known_error": "On oxides and halides with a U in our tests, it missed measured formation enthalpies by 0.03 eV per atom and volumes by 1% on average. Its competing phases and elements may have used any of our builds. Put on one zero, their energies agreed within 0.13 meV per atom in nine of ten, but about one magnetic run in fifty ended in another state."}, "notes": ["A learned potential took the relaxation's first steps, and DFT finished it. No distortion of lower symmetry was looked for, except any that an order of spins or orbitals brings, so the crystal may be unstable against one.", "The hull is built from a list of measured and predicted phases of these elements, in the same method. Most of those were relaxed by a learned potential and then loosely by DFT, which in a few left the potential's cell as it was.", "The energies of the metals with a U, and of O₂, F₂ and Cl₂, each have a shift that is fitted to measured formation enthalpies.", "The formation energy is relative to Ni's fitted energy, Ti's fitted energy and O₂'s fitted energy.", "In our tests on oxides of divalent Mn or Ni, the gap in r²SCAN with a U was mostly too narrow, by up to 1.8 eV.", "r²SCAN+U can choose the wrong magnetic order, or give one to a crystal that really has none."], "values": {"formation_energy_eV_per_atom": -2.122, "energy_above_hull_meV_per_atom": 3, "band_gap_eV": 2.91, "gap_is_direct": false, "least_direct_gap_eV": 3.61, "density_g_per_cm3": 5.23, "volume_Å3_per_atom": 10.4, "magnetic_order": "ferromagnetic", "kind_of_order_is_decided_in_this_method": true, "net_moment_μB_per_formula_unit": 4.0, "dimensions_of_bonding": 3, "is_polar": false, "nearest_neighbours_Å": {"Ti–O": 1.84, "Ni–O": 2.07}, "neighbours": {"Ni": "6 O at 2.07 Å [NiO₆ octahedron]", "Ti": "4 O at 1.84 Å [TiO₄ tetrahedron]", "O": "1 Ti at 1.84 Å and 3 Ni at 2.07 Å"}, "shortest_distances_of_other_pairs_Å": {"Ni–Ni": 2.95, "Ni–Ti": 3.46, "Ti–Ti": 3.62}, "lowest_mixture_of_other_formulas": [{"formula": "NiTiO3", "space_group": "R-3", "share_of_atoms": 0.714, "formation_energy_eV_per_atom": -2.482, "structure_is_from": "the Materials Project"}, {"formula": "NiO", "space_group": "Fm-3m", "share_of_atoms": 0.286, "formation_energy_eV_per_atom": -1.234, "structure_is_from": "the Materials Project"}], "energy_above_that_mixture_meV_per_atom": 3}, "structure": {"origin_choice": 2, "cell": {"a": 8.352}, "sites": [["Ni", "16c", 0, 0, 0], ["Ti", "8b", 0.375, 0.375, 0.375], ["O", "32e", 0.2477, 0.2477, 0.2477]], "relaxed_in": "r²SCAN+U (U = 2.4 eV on Ni and 1.4 eV on Ti)", "before_relaxation": {"source": "a calculated one from the Alexandria database", "space_group": "Fd-3m", "origin_choice": 2, "cell": {"a": 8.413}, "sites": [["Ni", "16c", 0, 0, 0], ["Ti", "8b", 0.375, 0.375, 0.375], ["O", "32e", 0.248, 0.248, 0.248]]}}, "notes_on_the_results": {"notes": ["Through its 6 O, Ni shares edges with 6 Ni, and corners with 6 Ti. Through its 4 O, Ti shares corners with 12 Ni.", "Learned potentials relaxed some other structures of this formula and put them higher, and DFT didn't calculate them. The nearest are in space groups C2/c, P4_322 and Imma, and are estimated to lie about 70, 70 and 80 meV per atom higher.", "The relaxed crystal is itself among the listed phases, one from Alexandria.", "The gap depends on the magnetic order: on the k-points of the final runs in r²SCAN+U, an order with opposed spins at +0.7 meV per Ni has a gap about 0.3 eV wider than the given order's.", "Occupations of the d shells' natural orbitals, out of 1 for each spin, with U = 2.4 eV on Ni and 1.4 eV on Ti: Ni, majority 1.00 × 3, 0.99 × 2 and minority 1.00 × 2, 0.99, 0.14 × 2; Ti, majority 0.26 × 3, 0.20 × 2 and minority 0.24 × 3, 0.17 × 2.", "The band gap runs from the top of the valence bands at Γ in the majority spin to the bottom of the conduction bands at Γ in the other. The least direct gap within one spin lies at Γ."]}, "run_times": {"relaxation_and_ground_state": ["The learned potential PET-OMat, first guess at the structure, which DFT may not use (14 atoms): 11 s on 4 vCPUs (Intel Xeon).", "r²SCAN+U single point, 11 runs: from 3 s (14 atoms, 4×4×4 k-mesh, light settings) to 4.0 min (28 atoms, 216 k-points, spin-polarised) on 4 vCPUs, summing to 6.2 min.", "r²SCAN+U relaxation (14 atoms, 4×4×4 k-mesh, spin-polarised, 4 steps): 10 s on 4 vCPUs (Intel Xeon 6975P-C).", "r²SCAN+U single point with band energies, 2 runs (14 atoms, 432 k-points, spin-polarised): 10 s (bands at 2 k-points) and 25 s (bands at 33 k-points) on 4 vCPUs (Intel Xeon).", "Together these used 29 vCPU-minutes."]}}